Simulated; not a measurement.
{"formula": "ZrPt6Sn", "space_group": "P4/mmm", "property": "relaxed structure and formation energy", "method": {"name": "r²SCAN", "program": "our DFT code", "known_error": "On alloys and other crystals with few anions or none in our tests, it missed measured formation enthalpies by 0.05 eV per atom and volumes by 1.5% on average. Its competing phases and elements may have used any of our builds. Put on one zero, their energies agreed within 0.13 meV per atom in nine of ten, but about one magnetic run in fifty ended in another state."}, "notes": ["A learned potential took the relaxation's first steps, and DFT finished it. No distortion of lower symmetry was looked for, except any that an order of spins or orbitals brings, so the crystal may be unstable against one.", "The values with spin–orbit coupling rest on a further run, with no atom moved. All the others leave it out. In our tests on six compounds, our DFT code and VASP differed by 0.01 eV per atom on average in the coupling's effect on the formation energy.", "The hull is built from a list of measured and predicted phases of these elements, in the same method. Most of those were relaxed by a learned potential and then loosely by DFT, which in a few left the potential's cell as it was.", "In our tests the cohesive energies of 22 transition metals missed by 0.4 eV per atom on average, and a compound carries its elements' errors in proportion.", "The states at the Fermi level are averaged over about 0.1 eV.", "A label such as Pt1 counts that element's sites, in the structure's order.", "The formation energy is relative to ω-Zr (lower in r²SCAN than its usual form), fcc Pt and grey Sn.", "Our list of phases has no other structure of this formula, so none was compared.", "r²SCAN puts grey tin, the reference for Sn, about 0.1 eV per atom too far below white tin, the metal (against the real difference in Mehl et al., arXiv:2010.07168). So a metal's formation energy can be about 0.1 eV too high for each Sn atom, as our fit to measured intermetallics also finds, with a wide scatter. That changes its energy above the hull only where elemental Sn is a competing phase."], "values": {"formation_energy_eV_per_atom": -0.763, "energy_above_hull_meV_per_atom": 0, "cohesive_energy_eV_per_atom": 6.14, "band_gap_eV": 0.0, "states_at_fermi_level_per_eV_per_atom": 0.23, "unenhanced_sommerfeld_coefficient_mJ_per_K2_per_mol_of_atoms": 0.53, "density_g_per_cm3": 17.57, "volume_Å3_per_atom": 16.31, "magnetic_order": "none", "formation_energy_with_spin_orbit_eV_per_atom": -0.725, "band_gap_with_spin_orbit_eV": 0.0, "states_at_fermi_level_with_spin_orbit_per_eV_per_atom": 0.21, "dimensions_of_bonding": 3, "is_polar": false, "nearest_neighbours_Å": {"Pt–Pt": 2.82, "Zr–Pt": 2.82, "Pt–Sn": 2.84}, "neighbours": {"Zr": "12 Pt (8 at 2.82 and 4 at 2.84 Å) [cuboctahedron]", "Pt1": "8 Pt at 2.82 Å and 4 Zr at 2.84 Å [cuboctahedron]", "Pt2": "4 Sn at 2.84 Å and 8 Pt at 2.87 Å [cuboctahedron]", "Pt3": "2 Zr at 2.82 Å, 8 Pt (2 at 2.82, 4 at 2.84 and 2 at 2.87 Å) and 2 Sn at 2.87 Å [cuboctahedron]", "Sn": "12 Pt (4 at 2.84 and 8 at 2.87 Å) [cuboctahedron]"}, "lowest_mixture_of_other_formulas": [{"formula": "ZrPt9Sn2", "space_group": "P4/mmm", "share_of_atoms": 0.5, "formation_energy_eV_per_atom": -0.641, "structure_is_from": "Alexandria"}, {"formula": "Zr2Pt9Sn", "space_group": "P4/mmm", "share_of_atoms": 0.5, "formation_energy_eV_per_atom": -0.882, "structure_is_from": "Alexandria"}], "energy_above_that_mixture_meV_per_atom": -1}, "structure": {"cell": {"a": 4.021, "c": 8.07}, "sites": [["Zr", "1a", 0, 0, 0], ["Pt", "1c", 0.5, 0.5, 0], ["Pt", "1d", 0.5, 0.5, 0.5], ["Pt", "4i", 0, 0.5, 0.2457], ["Sn", "1b", 0, 0, 0.5]], "relaxed_in": "r²SCAN", "before_relaxation": {"source": "a calculated one from the Alexandria database", "space_group": "P4/mmm", "cell": {"a": 4.052, "c": 8.138}, "sites": [["Zr", "1a", 0, 0, 0], ["Pt", "1c", 0.5, 0.5, 0], ["Pt", "1d", 0.5, 0.5, 0.5], ["Pt", "4i", 0, 0.5, 0.2453], ["Sn", "1b", 0, 0, 0.5]]}}, "notes_on_the_results": {"notes": ["The relaxed crystal is itself among the listed phases, one from Alexandria.", "No lower state came from starting with parallel spins.", "Its electrons could fill whole bands, but these overlap the next by at least 0.85 eV."]}, "run_times": {"relaxation_and_ground_state": ["The learned potential PET-MAD, first guess at the structure, which DFT may not use (8 atoms): 13 s on 4 vCPUs (AMD EPYC).", "Our DFT code, r²SCAN single point, 5 runs (8 atoms): from 8 s (216 k-points, light settings) to 13 s (648 k-points) on 4 vCPUs (AMD EPYC), summing to 51 s.", "Our DFT code, r²SCAN relaxation (8 atoms, 294 k-points, 4 steps): 15 s on 4 vCPUs (AMD EPYC).", "Our DFT code, r²SCAN single point with band energies, 3 runs (8 atoms, 384 k-points): from 9 s (bands at 6 k-points) to 14 s (bands at 160 k-points) on 4 vCPUs (AMD EPYC), summing to 34 s.", "Our DFT code, r²SCAN single point with band energies (8 atoms, 384 k-points, bands at 513 k-points): 12 s on 16 vCPUs (AMD EPYC).", "Our DFT code, r²SCAN single point with density of states (8 atoms, 144 k-points, 1,152-point k-mesh for the density of states): 14 s on 4 vCPUs (AMD EPYC).", "Our DFT code, r²SCAN+SOC single point with density of states (8 atoms, 144 k-points, 1,152-point k-mesh for the density of states): 20 s on 16 vCPUs (AMD EPYC).", "Together these used 17 vCPU-minutes."]}}